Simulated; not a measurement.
{"formula": "ZnF2", "space_group": "P4_2/mnm", "property": "point defect", "of": {"defect": "interstitial Zn"}, "method": {"name": "r²SCAN supercell at one k-point, searched from several starting structures in PBEsol, corrected for its size, and set against HSE06's band edges", "program": "VASP 6.6.1, with our DFT code for the band edges and the permittivity, and pydefect 0.10.1 for the correction", "known_error": "This sort of defect wasn't checked systematically, but donors' levels deeper than 0.1 eV were 0.4 eV from measured ones on average, and anion vacancies' 0.6 eV; formation energies were 0.5 eV off for Schottky and Frenkel pairs, nearly all in halides, and a like calculation of neutral oxygen vacancies was 0.8 eV off."}, "notes": ["Charges from +2 to 0 were calculated, in a supercell of 78 atoms whose images lie 9.9 Å apart. There, at one mean-value k-point, away from Γ, VASP relaxed ten defect structures with PBEsol, and then, with r²SCAN, the best at each charge that the defect held. A relaxation stops, often at its first step in the second functional, once it is predicted to gain under 4 meV more in the first or 8 meV in the second, and that gain is counted. One that runs out of steps may have up to 50 meV left. The size correction (after Kumagai and Oba) uses a static permittivity of 6.4 to 8.1 by axis.", "The remaining notes are on the crystal's structure and ground state.", "The gap of a halide in r²SCAN is typically 25 to 35% too narrow, by our tests."], "caution": "Some of these results are doubtful; see the notes after them.", "structure": {"cell": {"a": 4.703, "c": 3.127}, "sites": [["Zn", "2a", 0, 0, 0], ["F", "4f", 0.3032, 0.3032, 0]], "relaxed_in": "r²SCAN", "starting_structure": "a measured one from the Crystallography Open Database"}, "values": {"host_band_gap_eV": 6.15, "stable_charges": null, "transition_levels": [{"charges": "+2/+1", "above_valence_band_eV": null, "below_conduction_band_eV": null}, {"charges": "+1/0", "above_valence_band_eV": null, "below_conduction_band_eV": null}], "formation_energy_with_fermi_level_at_valence_band_top_eV": {"+2": -6.61, "+1": null, "0": 3.45}, "formation_energy_with_fermi_level_in_mid_gap_eV": -0.45, "growth_for_these_energies": {"favours_the_defect": "most", "chemical_potentials_from_elements_at_0_K_eV": {"Zn": 0.0}, "in_equilibrium_with": ["elemental Zn"]}, "opposite_growth": {"chemical_potentials_from_elements_at_0_K_eV": {"Zn": -5.59}, "in_equilibrium_with": ["F₂ gas at 1000 K and 1 bar"], "adds_to_formation_energy_eV": 5.59}, "unpaired_electrons": {"+2": 0, "+1": 1, "0": 0}}, "ground_state": {"method": "r²SCAN", "program": "our DFT code", "energy_above_hull_meV_per_atom": 0, "magnetic_order": "none"}, "notes_on_the_results": {"notes": ["Aligned by the mean electrostatic potential, HSE06's valence-band top lies 1.40 eV below r²SCAN's, and its conduction-band bottom 0.54 eV above r²SCAN's, whose gap is 4.22 eV with the supercell's settings. Unless it is said below, a deep level stays put while those edges move, so its depth changes by that edge's shift.", "The charges' crossing (+2/0) lies 5.03 eV above the valence-band top.", "At a charge of +2, it has 6 F at 1.90 to 2.26 Å, and one Zn atom has moved 1.3 Å away from it. At a charge of 0, it has 4 F at 2.05 to 2.46 Å and 1 Zn at 2.33 Å, and one F atom has moved 1.3 Å away from it. At a charge of +1 the defect has the localised electron. It is shared by two Zn, which close from 3.36 to 2.38 Å and hold 28% of its orbital each.", "The following capture's numbers are only for information, and aren't settled, since the energy of one of its two charges isn't. At a charge of +1 the defect can capture a hole from the valence-band top, which frees 4.38 eV. The atoms then move, by 9.4 amu^½ Å in mass-weighted distance, and give 2.33 eV to phonons, so the emission peaks at 2.06 eV. Of that relaxation, 0.62 eV is the correction for the cell's size, mostly for the ions' polarisation beyond it. The motion and its forces are only those within the cell. By the forces that set off that motion, the phonons' mean energy is 39 meV, and so the Huang–Rhys factor is 59. That makes the band 0.71 eV wide at half its height in the cold, and 0.89 eV at 300 K. The two states' parabolas cross 0.46 eV up, which is the classical barrier to capture without light. Any error in HSE06's gap passes into these energies.", "No run was made at a negative charge, since the search stops where PBEsol shows no level of the defect's own for more electrons, so such a state isn't ruled out.", "At a charge of +1 the electron is loosely trapped. In our tests such ones came out up to 1.1 eV deeper than in HSE06, so that charge's energy and levels aren't settled.", "These numbers aren't settled, and are only for information. The charges that came out stable are +2, +1 and 0. With the Fermi level at the valence-band top, the formation energy came out at −2.22 eV at a charge of +1. A localised carrier's energy is from an orbital of the distorted cell without it, and moves with its band edge from r²SCAN to HSE06. Counted from the valence-band top, the runs put the level (+2/+1) at 4.38 eV and the level (+1/0) at 5.67 eV.", "F₂ is taken as no richer than at 1000 K and 1 bar, and all else is at 0 K. With the Fermi level less than 3.30 eV above the valence-band top its energy is below zero, so it would form until it had pushed the Fermi level back.", "Only the nearest neighbours are listed, so longer bonds may be left out. HSE06 often makes so wide a gap too narrow, by a few tenths of an eV or, in the widest, by over 2 eV, so levels may lie further from one edge or both than is given, and one just inside the true gap may be missed. The edges' error also passes into the formation energies of charged states, and of those with a shallow or localised carrier."]}, "run_times": {"this_property": ["Our DFT code, r²SCAN single point (6 atoms, 128 k-points): 5 s on 4 vCPUs (AMD EPYC).", "Our DFT code, HSE06 single point with band energies (6 atoms, 64 k-points, bands at 2 k-points): 11 s on 16 vCPUs (AMD EPYC).", "Our DFT code, r²SCAN single point with band energies (6 atoms, 250 k-points, bands at 4 k-points): 6 s on 4 vCPUs (AMD EPYC).", "Our DFT code, r²SCAN DFPT Γ-point phonons, permittivity and Born charges with their ground state (6 atoms, 128 k-points, further k-points of its own for the field's response): 23 s on 4 vCPUs (AMD EPYC).", "pydefect, finite-size charge corrections, 15 runs: 2 to 4 s each on 4 vCPUs (AMD EPYC), summing to 40 s.", "Its runs, timed or not, include those on the perfect crystal, and any on an element, but not those behind its hull of competing phases."]}}